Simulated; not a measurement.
{"formula": "LaPd2Al10", "space_group": "Fmmm", "property": "optical response and colour of a metal", "method": {"name": "r²SCAN", "program": "dft", "known_error": "In our tests on 21 metals, its reflectance near 633 nm missed the measured one by 4 percentage points in the median, but by 19 to 28 in copper, TiN and AuAl₂, and in an earlier test by 38 in VN."}, "notes": ["The spectrum is that of independent particles, without local fields or spin–orbit coupling. The free electrons' damping isn't calculated, but taken as 0.1 eV. The transitions between bands are smeared by 0.1 eV, and their lifetimes, which would smooth peaks and dips, are left out.", "A reflectance is a flat surface's at normal incidence, and the colour is that of its mirror reflection in daylight. They and ε are means over polarisations. The film is free-standing and has that mean ε, and the sunlight is AM1.5G. The sphere is far smaller than the wavelength, and a value for a range is a mean over photon energy.", "r²SCAN misplaces the f levels of La, so the transitions from or to them are unreliable.", "The lowest plasmon is taken as the first energy at which ε₁ rises through zero with an ε₂ under 2, or under 5 if that zero is sharp. The strongest peak of energy loss can lie far higher. Over 8 eV ε₁ often grazes zero, so the plasmon can be many eV wide, and another zero could have counted. Its energy hasn't been tested against measurement."], "values": {"unscreened_plasma_energy_of_free_electrons_eV": 5.14, "least_unscreened_plasma_energy_over_polarisations_eV": 4.19, "polarisation_of_plasmon_and_onset": "along c", "lowest_plasmon_eV": 15.0, "interband_onset_eV": null, "reflectance_percent": {"450 nm": 68, "550 nm": 71, "633 nm": 72, "650 nm": 72}, "permittivity_at_633_nm": {"ε1": -17, "ε2": 31}, "interband_ε2": {"0.5 eV": 129, "0.75 eV": 83, "1 eV": 62, "1.25 eV": 51, "1.5 eV": 38, "2 eV": 29, "3 eV": 15, "5 eV": 6.5}, "plasmonic_quality_−ε1/ε2_at_633_nm": 0.55, "colour_CIELAB": {"L*": 88, "a*": 0, "b*": 2, "C*": 2}, "sunlight_absorbed_by_an_opaque_piece_percent": 27, "daylight_through_a_10_nm_film_percent": 14, "width_of_hyperbolic_range_eV": 0.0, "absorption_of_a_small_sphere_in_water_um2_per_um3": {"400 to 700 nm": 10, "700 to 1350 nm": 2.7}, "mean_interband_ε2_from_800_to_2500_nm": 67}, "structure": {"cell": {"a": 5.421, "b": 12.528, "c": 13.118}, "sites": [["La", "4a", 0, 0, 0], ["Pd", "8d", 0.25, 0, 0.25], ["Al", "8e", 0.25, 0.25, 0], ["Al", "16m", 0, 0.1095, 0.384], ["Al", "16m", 0, 0.1726, 0.1798]], "relaxed_in": "r²SCAN", "starting_structure": "a calculated one from the Alexandria database"}, "ground_state": {"method": "r²SCAN", "program": "dft", "energy_above_hull_meV_per_atom": 60, "magnetic_order": "none"}, "notes_on_the_results": {"notes": ["The free electrons' plasma energy is 5.14 eV (5.4 along a, 4.2 along b and 5.7 along c). The plasmon is given for light polarised along c, where the crystal conducts best. With the transitions between bands, the lowest plasmon lies at 15.00 eV, where that polarisation's ε₁ rises through zero and ε₂, with the free electrons' part, is 0.46.", "For light polarised along c, the ε₂ of the transitions between bands is already over 1 at 0.3 eV, the lowest energy that is looked at, so no onset is given. A clear window, in which it stays under 1 just above the plasmon, is looked for only where the plasmon lies under 5 eV.", "At 633 nm, depending on the polarisation, it reflects 71% along a, 68% along b and 76% along c, a contrast of 8 points.", "The absorption of a small sphere of it in water has no strong, clear peak between 0.5 and 5 eV, but rises to 69 μm² per μm³ by 5 eV. The sphere's plasmon needs ε₁ near −3.5 and a small ε₂."]}, "run_times": {"this_property": ["r²SCAN single point with independent-particle optics (13 atoms, 256 k-points, 128-point k-mesh for the optics, 129 bands, k·p interpolation between the k-points): 94 s on 4 vCPUs (AMD EPYC)."]}}